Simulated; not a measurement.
{"formula": "MnCo2Al4", "space_group": "R-3m", "property": "magnetocrystalline anisotropy and orbital moments", "method": {"name": "r²SCAN with spin–orbit coupling, in the projected form, by second variation, summed by tetrahedra", "program": "dft", "known_error": "On 20 ferromagnetic metals in our tests, given their measured structures and orders, it had the measured easy direction for 16 and the anisotropy constant within a factor of two for 10, but another order can reverse its sign. r²SCAN has no unique form for spins that can tilt. On 60 random magnets with small cells, in the DFT code but with smearing, older PAW data and coarser k-meshes, the spin–orbit part in its multicollinear form, which we trust less, differed from the projected form's by a median of 21%, and had the other sign for 6. In the projected form, second variation came within 10% of self-consistent runs for 56 of the 58 of those that had both."}, "notes": ["The anisotropy is for 0 K, and includes the dipolar energy. We haven't tested the orbital moments against measurements.", "An element's sites are numbered as they come in the structure.", "The remaining notes are on the crystal's structure and ground state.", "r²SCAN puts the magnetic metals Cr, Fe and Co too low in energy beside many of their compounds, so one that has been made can seem unstable, most of all where that element is among its competing phases.", "r²SCAN can give a metal moments that are too large, or that the real one lacks, and can choose the wrong order."], "caution": "Some of these results are doubtful; see the notes after them.", "structure": {"cell": {"a": 4.072, "c": 19.347}, "sites": [["Mn", "3a", 0, 0, 0], ["Co", "6c", 0, 0, 0.2584], ["Al", "6c", 0, 0, 0.1326], ["Al", "6c", 0, 0, 0.3897]], "relaxed_in": "r²SCAN", "starting_structure": "a calculated one from the Alexandria database"}, "values": {"anisotropy_constant_MJ_per_m3": -0.18, "anisotropy_energy_meV_per_magnetic_atom": -0.1, "easy_plane_at_right_angles_to": "c", "direction_is_clear_of_the_k_point_error": true, "orbital_moments_μB": {"spins along c": {"Mn": 0.021, "Co": 0.012}, "spins along a": {"Mn": 0.018, "Co": 0.015}}}, "ground_state": {"method": "r²SCAN", "program": "dft", "energy_above_hull_meV_per_atom": 21, "magnetic_order": "antiferromagnetic"}, "notes_on_the_results": {"notes": ["In the calculated order, spins are parallel out to 4.07 Å, and opposed in all of the Mn–Mn pairs at 6.86 Å and in none at 7.05 Å. The real crystal's pattern can be another.", "Spin–orbit coupling is added to the collinear state by second variation. In r²SCAN the spin moments within atomic spheres are Mn ±3.18, Co ±0.25, Al2 ±0.04 μB.", "The spins lie in the plane at right angles to c. Along c they cost 0.104 meV per magnetic atom more, so K = −0.179 MJ/m³, to within about 0.005 from the k-points and how they are summed.", "In meV per magnetic atom, the energy along a less that along c is made of −0.023 from spin–orbit coupling in second variation with smearing, −0.006 from removing the smearing and −0.075 from the dipolar fields between the atoms (without a sample's shape). Half the change in each element's spin–orbit energy is Mn +0.048, Co −0.071, Al +0.000. That splits what two elements cause together equally between them, and would add up to the first part if second order were exact.", "Orbital moments are means over a site's atoms, projected on orthogonalised (Löwdin) atomic orbitals, in second variation, and positive where parallel to the atom's spin.", "The elements' parts nearly cancel, so second variation may be far off a self-consistent result.", "The dipolar part is summed over the spin density of the run without spin–orbit coupling. It leaves out each atom's field on itself, taking an atom to be all the points that lie nearest to it. With touching spheres as the atoms, it would be −0.076 meV per magnetic atom, in place of −0.075.", "In its projected form, r²SCAN sees the spin density only along the direction that is being tested, so a tilt of the spins away from that direction has no exchange field.", "The finest k-mesh has 2,048 points. The directions' energies are summed on it by tetrahedra, which have no smearing but converge more slowly with the k-mesh. The density, the spin and orbital moments and the elements' shares have a Gaussian smearing of 0.1 eV. The PAW data and the cutoff, of 561 eV, are the defaults of the DFT code."]}, "run_times": {"this_property": ["r²SCAN single point (14 atoms, 256 k-points, spin-polarised): 15 s on 4 vCPUs (Intel Xeon).", "NumPy and SciPy, dipolar sum over the spin density: 5 s on 4 vCPUs (Intel Xeon).", "r²SCAN single point with force-theorem magnetic anisotropy, continued from the converged state, 2 runs (14 atoms, 256 k-points, spin-polarised): 58 s and 3.3 min (2,048-point k-mesh for the non-self-consistent bands) on 4 vCPUs (Intel Xeon).", "Together these used 18 vCPU-minutes."]}}